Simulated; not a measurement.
{"formula": "LiCdBO3", "space_group": "P-1", "property": "Bader charges", "method": {"name": "r²SCAN, with Bader's analysis of the density", "program": "our DFT code", "known_error": "In our tests on over 100 crystals, our DFT code's and VASP's mean charges of an element differed by 0.01 e in the median, and by about 0.3 e at most, in perchlorates, where our DFT code's match a calculation with all the electrons."}, "notes": ["Sites are numbered by element in the order of the structure's list, and are given only where an element's atoms differ by 0.05 e or more.", "A Bader charge is not an oxidation state: in a salt it's usually smaller, and in an alloy it also counts how the atoms share the space.", "Our own script averages the atoms' charges, and gives any maximum of the density on a bond between two like atoms of a non-metal or metalloid to those atoms.", "The remaining notes are on the crystal's structure and ground state.", "The gap in r²SCAN is typically 20 to 30% too narrow, by our tests."], "values": {"mean_charges_e": {"Li": 0.9, "Cd": 1.32, "B": 2.41, "O": -1.54}, "charges_of_unlike_sites_e": {"O1": -1.52, "O2": -1.58, "O3": -1.53}, "mean_basin_volumes_Å3": {"Li": 2.9, "Cd": 15.5, "B": 1.5, "O": 15.3}}, "structure": {"cell": {"a": 5.2, "b": 5.248, "c": 6.106, "alpha": 89.5, "beta": 67.56, "gamma": 60.96}, "sites": [["Li", "2i", 0.0657, 0.3651, 0.1654], ["Cd", "2i", 0.3437, 0.7411, 0.2656], ["B", "2i", 0.3016, 0.933, 0.7675], ["O", "2i", 0.1303, 0.8558, 0.6821], ["O", "2i", 0.2234, 0.224, 0.8038], ["O", "2i", 0.4589, 0.2839, 0.1762]], "relaxed_in": "r²SCAN", "starting_structure": "a measured one from the Crystallography Open Database"}, "ground_state": {"method": "r²SCAN", "program": "our DFT code", "energy_above_hull_meV_per_atom": 0, "magnetic_order": "none"}, "run_times": {"this_property": ["Our DFT code, r²SCAN single point with Bader charges (12 atoms, 294 k-points): 17 s on 16 vCPUs (AMD EPYC)."]}}